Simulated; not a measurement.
{"formula": "TiV2Ir5", "space_group": "Pbam", "property": "plasma frequency and Fermi velocity", "method": {"name": "r²SCAN", "program": "The DFT code and BoltzTraP2 26.3.1", "known_error": "In our tests on 28 metals, its plasma frequencies missed the measured ones by 13% in the median and were mostly too high, most of all in the magnets Fe and FeSn, at 1.7 and 2.6 times the measured."}, "notes": ["BoltzTraP2 interpolated the bands from 2771 irreducible k-points. The sums over the Fermi surface are at 300 K, without spin–orbit coupling. The plasma frequency is Drude's, unscreened. All electrons are taken to have one mean free path λ, which isn't calculated. Correlations that make electrons heavier are left out.", "These are the figures of the magnetic order that is given, and can change much with that order."], "caution": "The crystal's structure or ground state is in some doubt; see the notes after the results.", "values": {"plasma_frequency_eV": 3.11, "rms_fermi_velocity_1e5_m_per_s": 2.76, "resistivity_times_mean_free_path_1e-16_ohm_m2": 15.9, "lowest_plasma_frequency_eV": 2.51, "highest_plasma_frequency_eV": 3.53, "resistivity_times_mean_free_path_along_best_axis_1e-16_ohm_m2": 12.4, "resistivity_times_mean_free_path_along_worst_axis_1e-16_ohm_m2": 22.6, "spin_polarisation_of_current_percent": -13}, "structure": {"cell": {"a": 5.423, "b": 10.805, "c": 3.86}, "sites": [["Ti", "2a", 0, 0, 0], ["V", "4h", 0.2107, 0.3641, 0.5], ["Ir", "2c", 0, 0.5, 0], ["Ir", "4g", 0.0216, 0.7505, 0], ["Ir", "4h", 0.2348, 0.1232, 0.5]], "relaxed_in": "r²SCAN", "starting_structure": "a calculated one from the Alexandria database"}, "ground_state": {"method": "r²SCAN", "program": "dft", "energy_above_hull_meV_per_atom": 85, "magnetic_order": "ferromagnetic"}, "notes_on_the_results": {"notes": ["The plasma frequency is 3.53 eV along c, 3.22 along a and 2.51 along b, with a root mean square of 3.11.", "The resistivity times λ is 12.4 × 10⁻¹⁶ Ω m² along c, 15.9 along a and 22.6 along b, with a harmonic mean of 15.9.", "The mean plasma frequency is 2.05 eV for the majority spin and 2.34 eV for the minority spin, which add in squares. In these sums the two spins have 0.46 and 0.23 states per eV and atom, with root-mean-square velocities of 2.23 and 3.56 × 10⁵ m/s. With one relaxation time, the current's spin polarisation is 13%, in favour of the minority spin.", "The remaining notes are on the crystal's structure and ground state.", "DFT often gives a metal weak moments that the real one lacks, so this one's may not be real."]}, "run_times": {"this_property": ["r²SCAN single point with band energies, 21 runs (16 atoms, 420 k-points, spin-polarised): from 58 s (bands at 70 k-points) to 3.9 min (bands at 320 k-points) on 16 vCPUs (Intel Xeon), summing to 34 min.", "BoltzTraP2, band interpolation and Boltzmann transport, 5 runs (16 atoms, 34 bands): from 6 s (70 irreducible k-points) to 50 s (2,771 irreducible k-points) on 4 vCPUs, summing to 85 s.", "Together these used 9.1 vCPU-hours."]}}